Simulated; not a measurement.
{"formula": "CeAgNSe", "space_group": "P4/nmm", "property": "band gap", "method": {"name": "HSE06, without phonons or spin–orbit coupling, but for the values that name the coupling", "program": "dft", "known_error": "In our three tests on gaps that end in an empty f level, HSE06 without spin–orbit coupling lay 0 to 1.1 eV above the measured optical gap."}, "notes": ["The change that spin–orbit coupling makes to the gap is from HSE06 made self-consistent with it."], "structure": {"origin_choice": 2, "cell": {"a": 4.007, "c": 9.441}, "sites": [["Ag", "2a", 0.75, 0.25, 0], ["Ce", "2c", 0.25, 0.25, 0.382], ["N", "2b", 0.75, 0.25, 0.5], ["Se", "2c", 0.25, 0.25, 0.7973]], "relaxed_in": "r²SCAN", "starting_structure": "a calculated one, made by putting other elements into a structure from the Materials Project or the Crystallography Open Database and relaxing it with the learned potential PET-OMat"}, "values": {"band_gap_eV": 1.58, "gap_type": "indirect", "valence_top_at": "Γ", "conduction_bottom_at": "Z", "least_direct_gap_eV": 1.62, "least_direct_gap_at": "Γ", "band_gap_with_spin_orbit_eV": 1.4, "gap_type_with_spin_orbit": "direct", "conduction_bottom_with_spin_orbit_at": "Γ", "least_direct_gap_with_spin_orbit_eV": 1.4}, "ground_state": {"method": "r²SCAN", "program": "dft", "energy_above_hull_meV_per_atom": 36, "band_gap_eV": 0.82, "magnetic_order": "none"}, "run_times": {"this_property": ["HSE06 single point with band energies (8 atoms, 147 k-points, bands at 7 k-points): 2.6 min on 16 vCPUs (Intel Xeon).", "r²SCAN+SOC single point with band energies (8 atoms, 72 k-points, with a search for the band edges over many further k-points): 13 s on 16 vCPUs (Intel Xeon).", "HSE06+SOC single point with band energies (8 atoms, 147 k-points, bands at 2 k-points): 2.1 min on 32 vCPUs (AMD EPYC).", "Together these used 1.9 vCPU-hours."]}}